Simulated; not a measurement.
{"formula": "Cu2MgO4", "space_group": "I4_1/a", "property": "point defect", "of": {"defect": "Cr on Mg's site"}, "method": {"name": "HSE06 supercell at one k-point, with the atoms held where r²SCAN left them after a search in PBEsol, and corrected for its size", "program": "VASP 6.6.1, with our DFT code for the band gap and the permittivities, and pydefect 0.10.1 for the correction", "known_error": "Twelve levels of V to Ni in five semiconductors, none an oxide or halide, lay 0.2 eV too near the valence band on average and up to 0.75."}, "notes": ["Charges from +4 to 0 were calculated, in a supercell of 84 atoms whose images lie 9.7 Å apart. There, at one mean-value k-point, away from Γ, VASP relaxed 28 defect structures with PBEsol, and then, with r²SCAN, the best at each charge that the defect held. A relaxation stops, often at its first step in the second functional, once it is predicted to gain under 4 meV more in the first or 8 meV in the second, and that gain is counted. One that runs out of steps may have up to 50 meV left. The size correction (after Kumagai and Oba) uses a static permittivity of 11 to 24 by axis.", "Only the nearest neighbours are listed, so longer bonds may be left out.", "The remaining notes are on the crystal's structure and ground state.", "In our tests on oxides and fluorides of Cu or Ag that is beyond divalent, the gap in r²SCAN was typically 45 to 65% narrower than HSE06's, which may itself be too wide."], "caution": "Some of these results are doubtful; see the notes after them.", "structure": {"origin_choice": 2, "cell": {"a": 5.368, "c": 9.313}, "sites": [["Cu", "8c", 0, 0, 0], ["Mg", "4b", 0, 0.25, 0.625], ["O", "16f", 0.1569, 0.0468, 0.8272]], "relaxed_in": "r²SCAN", "starting_structure": "a calculated one from the Materials Project"}, "values": {"host_band_gap_eV": 2.12, "stable_charges": [2, 1, 0], "further_charges_may_be_stable": true, "transition_levels": [{"charges": "+2/+1", "above_valence_band_eV": 1.17, "below_conduction_band_eV": 0.94}, {"charges": "+1/0", "above_valence_band_eV": null, "below_conduction_band_eV": null}]}, "ground_state": {"method": "r²SCAN", "program": "our DFT code", "energy_above_hull_meV_per_atom": 12, "magnetic_order": "none"}, "notes_on_the_results": {"notes": ["VASP then ran HSE06 on six of the defect's structures and on the perfect cell, with the atoms held. Those are the states that were stable in r²SCAN or might become so, with any other spin that lay lowest in PBEsol but that neither of the two could hold, and the hybrid hasn't tested any other charge. The valence-band top is the perfect cell's highest level, moved by r²SCAN's step from its k-point to the true top, and the gap of 2.1 eV is HSE06's by our DFT code.", "A carrier is widely spread in the hybrid. In so small a cell its exchange with itself and the size correction then make its level too deep, so that isn't settled.", "As the Fermi level rises through the gap, the defect's charge goes from +2 to +1, then 0. (+2/+1) lies 1.17 eV above the valence-band top and 0.94 eV below the conduction-band bottom. (+1/0) isn't settled, and came out 1.72 eV above the valence-band top and 0.40 eV below the conduction-band bottom. No negative state was found to be stable in the gap.", "Counting from the valence-band top, the study from r²SCAN's energies, in the same gap, has (+3/+2) at 0.29 eV; (+2/+1) at 1.71 eV; (+1/0) not settled. Not all of that study's levels are settled. That study's figures are by VASP.", "At a charge of +2, with two unpaired electrons and 79% of the atoms' spin on one Cr, it has 7 O at 1.98 to 2.51 Å, where Mg had 8 O at 2.19 to 2.33 Å (of which 1 O is now 2.55 Å away), and lies 0.3 Å off the site. At a charge of +1, with three unpaired electrons and 65% of the atoms' spin on one Cr, it has 8 O at 1.97 to 2.51 Å, where Mg had 8 O at 2.19 to 2.33 Å. At a charge of 0, with two unpaired electrons and 48% of the atoms' spin on one Cr, it has 8 O at 1.94 to 2.49 Å, where Mg had 8 O at 2.19 to 2.33 Å.", "At a charge of 0, HSE06 leaves a force of 1.3 eV/Å, net of any in the perfect cell, on an atom, so that state might gain up to some tenths of an eV by relaxing. At a charge of 0 a carrier has a wide orbital, which in so small a cell gains up to 0.16 eV too much by exchange with itself, so it may be bound that much less.", "Where Cr has a partly filled d or f shell, its levels are less sure, since its structures and spins come from semilocal functionals, and a hybrid too can misplace such a shell. No run was made at a negative charge, since the search stops where PBEsol shows no level of the defect's own for more electrons, so such a state isn't ruled out.", "At least one of VASP's SCFs in the hybrid diverged. Our script discards such an SCF and tries again, with gentler mixing or else by direct minimisation (ALGO = All), which the inputs here may not show. A retry can fail too, or end in an electronic state that isn't the lowest.", "The remaining notes are on the crystal's structure and ground state.", "The crystal's relaxation moved far from the starting structure."]}, "run_times": {"this_property": ["Our DFT code, r²SCAN single point (14 atoms, 75 k-points): 6 s on 4 vCPUs (AMD EPYC).", "Our DFT code, HSE06 single point with band energies (14 atoms, 5×5×5 k-mesh, bands at 1 k-point): 52 s on 16 vCPUs (AMD EPYC).", "Our DFT code, r²SCAN single point with band energies (14 atoms, 128 k-points, bands at 4 k-points): 9 s on 4 vCPUs (AMD EPYC).", "Our DFT code, r²SCAN DFPT Γ-point phonons, permittivity and Born charges with their ground state (14 atoms, 6×6×6 k-mesh, further k-points of its own for the field's response): 41 s on 16 vCPUs (AMD EPYC).", "pydefect, finite-size charge corrections, 31 runs: 2 to 4 s each on 4 vCPUs (AMD EPYC), summing to 82 s.", "Its runs, timed or not, include those on the perfect crystal, and the semilocal search for the defect's structures."]}}